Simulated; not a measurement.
{"formula": "La7RuCl12", "space_group": "R-3", "property": "orbital make-up of the electronic states", "method": {"name": "r²SCAN+rVV10, with Löwdin's projections of the states", "program": "our DFT code", "known_error": "In our tests on 61 crystals, our DFT code and VASP agreed within 0.05 eV on a centre and 1 point on a share nine times in ten, but another choice of orbitals often changes a share by 10 to 60% of itself, and typically moves a centre by 0.1 eV, or by 0.3 for an early metal's d and 0.7 for a metal's p."}, "notes": ["Our DFT code projects the states on free atoms' orbitals, made orthogonal by Löwdin's method, and our own script averages over energy, so counts and shares are approximate.", "A shell's centre is the mean energy of the middle 80% of its filled states, over all its element's atoms, and its marks are the means around their 10% and 90% points. Its count includes its share of the bonds, so a formally empty shell has one too.", "Energies are from the valence-band top, and states are counted down to −12 eV, or −17 for La 5d and Cl 3p. A shell may have gaps between its marks, so its centre is a mean and needn't be a level. Weight in a distant band can pull a mark far out, and the centre too.", "The shares of the highest filled and the lowest empty state are means over any states that are degenerate with them. Those within 0.3 eV can differ, since a flatter band nearby can outweigh that state.", "The rest of the states lies in shells that aren't named, such as most elements' outer s, or in no orbital, as between the atoms. Most metals' empty p shells aren't projected on, so their neighbours' counts and shares take in part of that weight.", "The d shell of La is wide enough to take in part of the neighbours' states, so its weight in the filled states can be too high.", "The f shell of La is empty in the free atom, so its count is mixed in from other states, and its weight in the filled states depends much on the projection.", "r²SCAN puts the empty f levels of La too low, so their share of the lowest empty states can be too high.", "The remaining notes are on the crystal's structure and ground state.", "r²SCAN+rVV10 can choose the wrong magnetic order, or give one to a crystal that really has none."], "caution": "The crystal's structure or ground state is in some doubt; see the notes after the results.", "structure": {"cell": {"a": 14.895, "c": 9.845}, "sites": [["La", "3a", 0, 0, 0], ["La", "18f", 0.0337, 0.165, 0.3304], ["Ru", "3b", 0, 0, 0.5], ["Cl", "18f", 0.0294, 0.5773, 0.16], ["Cl", "18f", 0.0399, 0.184, 0.8506]], "relaxed_in": "r²SCAN+rVV10", "starting_structure": "a calculated one from the Alexandria database"}, "values": {"filled_shells": {"La 5d": {"electrons_per_atom": 1.7, "centre_eV": -3.47, "lower_mark_eV": -6.3, "upper_mark_eV": -0.3}, "La 4f": {"electrons_per_atom": 0.2, "centre_eV": -3.04, "lower_mark_eV": -5.8, "upper_mark_eV": -0.3}, "Ru 4d": {"electrons_per_atom": 7.2, "centre_eV": -2.47, "lower_mark_eV": -2.9, "upper_mark_eV": -2.1}, "Cl 3p": {"electrons_per_atom": 5.4, "centre_eV": -5.67, "lower_mark_eV": -6.4, "upper_mark_eV": -5.0}}, "shares_within_0.3_eV_of_the_valence_band_top_percent": {"La 5d": 68, "La 4f": 12, "Ru 4d": 7, "Cl 3p": 7, "the rest": 7}, "shares_within_0.3_eV_of_the_conduction_band_bottom_percent": {"La 5d": 75, "La 4f": 12, "Cl 3p": 5, "Ru 4d": 1, "the rest": 7}, "shares_of_the_highest_filled_state_percent": {"La 5d": 67, "La 4f": 13, "Cl 3p": 7, "Ru 4d": 4, "the rest": 9}, "shares_of_the_lowest_empty_state_percent": {"La 5d": 80, "La 4f": 10, "Cl 3p": 4, "the rest": 6}}, "ground_state": {"method": "r²SCAN+rVV10", "program": "our DFT code", "energy_above_hull_meV_per_atom": 88, "magnetic_order": "antiferromagnetic", "kind_of_order_is_decided_in_this_method": false}, "notes_on_the_results": {"notes": ["The remaining notes are on the crystal's structure and ground state.", "The crystal's relaxation moved far from the starting structure.", "Against the structure on which the magnetic orders were first compared, the lowest one's relaxation shifts atoms by up to 0.06 Å.", "In r²SCAN+rVV10, a gap as narrow as this crystal's is often half the real one, or less."]}, "run_times": {"this_property": ["Our DFT code, r²SCAN+rVV10 single point with density of states (40 atoms, 3×3×3 k-mesh, 6×6×6 k-mesh for the density of states, spin-polarised): 5.2 min on 16 vCPUs (Intel Xeon)."]}}